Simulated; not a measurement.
{"formula": "Pr4Si3S12", "space_group": "R3c", "property": "elastic stiffness", "method": {"name": "r²SCAN, from the stresses under strains of about 1% with the atoms relaxed, at 0 K", "program": "our DFT code", "known_error": "In our tests of r²SCAN on semiconductors and insulators without moments, the bulk modulus was typically 6% from the measured one (167 crystals), and the shear modulus 4%, mostly too high (57)."}, "notes": ["The constants are the independent ones, in Voigt's notation, with x along a and y in the plane of a and b.", "The first three moduli are a polycrystal's, as Hill's means of Reuss's and Voigt's bounds, and they give the sound speeds and the Debye temperature. The hydrostatic bulk modulus is a single crystal's, in the limit of zero pressure. The minimum conductivity is Cahill's estimate of what vibrations alone would carry in the same solid fully disordered, at high temperature, and isn't the crystal's.", "An elastically stable crystal can still have unstable vibrations.", "With 4f held in the core, any softening from those electrons' order or their response to a strain is left out. In our tests on 19 such crystals of trivalent lanthanides, eight of them elements, the bulk modulus was typically 4% from the measured one.", "The remaining notes are on the crystal's structure and ground state.", "A real form can lie above another if it is made at high pressure or temperature. DFT can also misrank two forms, as r²SCAN puts rutile above anatase, and hcp Co above bcc.", "Pr is calculated as trivalent, with its 4f electrons held in the core, so their moment and levels are left out. Its PAW file is pslibrary's, regenerated with an added f projector that was set by agreement with VASP.", "The gap in r²SCAN is usually too narrow, but the 4f levels that are left out, above all Pr's and Tb's, can really lie inside a wide gap, and make the real one narrower still."], "structure": {"cell": {"a": 19.301, "c": 8.021}, "sites": [["Pr", "6a", 0, 0, 0], ["Pr", "18b", 0.0034, 0.232, 0.2079], ["Si", "18b", 0.1476, 0.4673, 0.3237], ["S", "18b", 0.0002, 0.2674, 0.8486], ["S", "18b", 0.0832, 0.2015, 0.5077], ["S", "18b", 0.1257, 0.0602, 0.7498], ["S", "18b", 0.1537, 0.3813, 0.1702]], "relaxed_in": "r²SCAN", "starting_structure": "a calculated one from the Materials Project"}, "values": {"bulk_modulus_GPa": 58.7, "shear_modulus_GPa": 20.4, "young_modulus_GPa": 54.9, "poisson_ratio": 0.34, "elastically_stable": true, "elastic_constants_GPa": {"C11": 81.0, "C12": 51.6, "C13": 39.3, "C33": 107, "C44": 24.6, "C14": 5.1}, "density_g_per_cm3": 3.98, "hydrostatic_bulk_modulus_GPa": 58.6, "bulk_modulus_bounds_GPa": [58.6, 58.9], "shear_modulus_bounds_GPa": [18.8, 22.1], "universal_anisotropy_index": 0.88, "bulk_over_shear_modulus": 2.88, "young_moduli_along_x_y_z_GPa": [43.2, 43.2, 84.0], "linear_compressibilities_along_x_y_z_per_TPa": [6.1, 6.1, 4.85], "longitudinal_sound_speed_km_per_s": 4.65, "transverse_sound_speed_km_per_s": 2.27, "mean_sound_speed_km_per_s": 2.55, "debye_temperature_K": 268, "minimum_lattice_thermal_conductivity_W_per_m_K": 0.64}, "measured": ["Measured: density 4.21 g/cm³ (rhombohedral, calculated from X-ray cell)."], "ground_state": {"method": "r²SCAN", "program": "our DFT code", "energy_above_hull_meV_per_atom": 14, "magnetic_order_without_4f_moments": "none"}, "notes_on_the_results": {"notes": ["The remaining notes are on the crystal's structure and ground state.", "The crystal lies 14 meV per atom above another structure of this formula, one built by analogy with a form of Gd₄Si₃S₁₂, in space group P2_1/c."]}, "run_times": {"this_property": ["Our DFT code, r²SCAN relaxation in a fixed cell for the elastic constants, 5 runs (38 atoms, 28 k-points): from 17 s (1 step) to 2.5 min (7 steps) on 16 vCPUs, summing to 7.4 min."]}}